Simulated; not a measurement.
{"formula": "Cr2As", "space_group": "P-62m", "property": "electric field gradients and quadrupole couplings", "method": {"name": "r²SCAN", "program": "dft", "known_error": "In our tests on 74 crystals, none a known magnet or with a U, 83 quadrupole couplings lay typically 10% from the measured ones, but small ones can be far off, and in four salts with nearly degenerate d orbitals Fe's Mössbauer splittings were mostly 1.6 to 3 times too large."}, "notes": ["The gradients are for atoms at rest. Vzz is the tensor's principal value of largest size. A coupling is the size of eQVzz/h, for the isotope's tabulated quadrupole moment Q (Stone, IAEA, INDC(NDS)-0833, 2021). A site's number counts its element's sites in the structure's order.", "The gradients are those of the magnetic state, whose order, uneven filling of the orbitals or slight distortion can give a site a gradient or an asymmetry that the structure's symmetry forbids. Where it makes a site's atoms differ, the largest is given. An NQR line leaves out the hyperfine field of that order, which would split it.", "The remaining notes are on the crystal's structure and ground state.", "A real form can lie above another if it is made at high pressure or temperature. DFT can also misrank two forms, as r²SCAN puts rutile above anatase, and hcp Co above bcc.", "r²SCAN puts the magnetic metals Cr, Fe and Co too low in energy beside many of their compounds, so one that has been made can seem unstable, most of all where that element is among its competing phases.", "r²SCAN can give a metal moments that are too large, or that the real one lacks, and can choose the wrong order.", "r²SCAN's large moments on Cr made several metals' volumes over 5% too large in our tests."], "caution": "Some of these results are doubtful; see the notes after them.", "values": {"sites": {"Cr1": {"Vzz_1e21_V_per_m2": 1.22, "asymmetry": 0.67, "isotope": "53Cr", "quadrupole_coupling_size_MHz": 4.43, "highest_NQR_line_MHz": 2.37}, "Cr2": {"Vzz_1e21_V_per_m2": 0.74, "asymmetry": 0.7, "isotope": "53Cr", "quadrupole_coupling_size_MHz": 2.7, "highest_NQR_line_MHz": 1.46}, "As1": {"Vzz_1e21_V_per_m2": -5.95, "asymmetry": 0.0, "Vzz_axis": "along c", "isotope": "75As", "quadrupole_coupling_size_MHz": 44.8, "highest_NQR_line_MHz": 22.4}, "As2": {"Vzz_1e21_V_per_m2": 2.6, "asymmetry": 0.0, "Vzz_axis": "along c", "isotope": "75As", "quadrupole_coupling_size_MHz": 19.6, "highest_NQR_line_MHz": 9.78}}}, "structure": {"cell": {"a": 6.504, "c": 3.744}, "sites": [["Cr", "3f", 0.4007, 0, 0], ["Cr", "3g", 0.7495, 0, 0.5], ["As", "1a", 0, 0, 0], ["As", "2d", "1/3", "2/3", 0.5]], "relaxed_in": "r²SCAN", "starting_structure": "a calculated one from the Materials Project"}, "ground_state": {"method": "r²SCAN", "program": "dft", "energy_above_hull_meV_per_atom": 89, "magnetic_order": "ferrimagnetic"}, "notes_on_the_results": {"notes": ["By Löwdin's projections, As1's p orbital along the axis of Vzz holds 1.32 electrons, and the two across it 1.32 each on average; As2's p orbital along the axis of Vzz holds 1.36 electrons, and the two across it 1.35 each on average. These counts move charge from anions to cations, so they compare only between sites with like neighbours, and to about 0.03 electron. In our tests an imbalance of under 0.2 electron followed the gradient poorly.", "At Cr1 and Cr2, a coarser mesh of k-points may change the gradient by up to a quarter, or by 0.04 × 10²¹ V/m² where it is small.", "The remaining notes are on the crystal's structure and ground state.", "Another structure of this formula, a measured one (COD 9008330) in space group P4/nmm, lies 16 meV per atom below the crystal."]}, "run_times": {"this_property": ["r²SCAN single point with electric field gradients, 2 runs (9 atoms, spin-polarised): 50 s (1,700 k-points) and 70 s (3,718 k-points) on 16 vCPUs (AMD EPYC).", "r²SCAN single point (9 atoms, 832 k-points, spin-polarised): 2.0 min on 4 vCPUs (AMD EPYC).", "Together these used 40 vCPU-minutes."]}}